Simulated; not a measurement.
{"formula": "Ag2BiCuF8", "space_group": "P-1", "property": "magnetic ground state among collinear orders", "method": {"name": "r²SCAN+U (U = 3 eV on Cu)", "program": "dft", "known_error": "It can choose the wrong order, or give one to a crystal that really has none, and on three antiferromagnets of divalent Cu in our tests, r²SCAN with a U made the strongest coupling 1.3 to 1.9 times the measured one. Its competing phases and elements may have used one too. Put on one zero, their energies agreed within 0.13 meV per atom in nine of ten, but about one magnetic run in fifty ended in another state."}, "notes": ["The moments are spins alone, and a site's is that within a sphere whose radius is about 0.4 of its atom's shortest bond.", "A label such as F1 counts that element's sites, in the structure's order.", "The values with spin–orbit coupling rest on a further run, with no atom moved and the spins started along c. All the others leave it out.", "The polarisation is averaged over about 0.1 eV."], "caution": "Some of these results are doubtful; see the notes after them.", "structure": {"cell": {"a": 4.027, "b": 5.329, "c": 7.879, "alpha": 88.43, "beta": 89.54, "gamma": 86.57}, "sites": [["Ag", "2i", 0.4687, 0.4884, 0.2694], ["Bi", "1a", 0, 0, 0], ["Cu", "1b", 0, 0, 0.5], ["F", "2i", 0.0407, 0.1448, 0.2814], ["F", "2i", 0.0371, 0.3371, 0.8137], ["F", "2i", 0.3781, 0.7621, 0.4733], ["F", "2i", 0.4961, 0.7703, 0.9479]], "relaxed_in": "r²SCAN+U (U = 3 eV on Cu)", "starting_structure": "a calculated one from the Alexandria database"}, "values": {"magnetic_order": "ferrimagnetic", "kind_of_order_is_decided_in_this_method": true, "net_moment_μB_per_formula_unit": 0.0, "site_moments_μB": {"Ag": -0.32, "Cu": 0.77, "F1": 0.04, "F2": -0.05, "F4": -0.04}, "spin_polarisation_at_fermi_level_percent": 100, "whole_band_gap_of_the_insulating_spin_eV": 2.24, "with_spin_orbit": {"sizes_of_spin_moments_μB": {"Ag": 0.31, "Cu": 0.77}}, "without_it_on_the_same_k_points": {"sizes_of_spin_moments_μB": {"Ag": 0.32, "Cu": 0.77}}, "list_of_orders": [{"order": "the ground state's order (spins opposed in none of the Ag–Ag pairs at 3.65 Å, all of the Ag–Cu pairs at 3.72 Å and none of the Ag–Ag pairs at 4.25 Å)", "energy_meV_per_magnetic_atom": -9.9}, {"order": "parallel spins", "energy_meV_per_magnetic_atom": 0}, {"order": "spins opposed in none of the Ag–Ag pairs at 3.65 Å, all of the Ag–Cu pairs at 3.72 Å and all of the Ag–Ag pairs at 4.25 Å", "energy_meV_per_magnetic_atom": 0.9}, {"order": "spins opposed in all of the Ag–Ag pairs at 3.65 Å, 1/3 of the Ag–Cu pairs at 3.72 Å and all of the Ag–Ag pairs at 4.25 Å", "energy_meV_per_magnetic_atom": 25}]}, "ground_state": {"method": "r²SCAN+U", "program": "dft", "energy_above_hull_meV_per_atom": 55}, "notes_on_the_results": {"notes": ["By their coarse meshes of k-points, the list's energies can be several meV off.", "This is the lowest state found from 20 collinear starts. The list's distances and energies, per Cu, are from rougher runs with fewer k-points, on the structure relaxed from parallel spins. With the full k-points, and relaxed only where that promised a gain, this state lies 9.8 meV per Cu below parallel spins. Relaxing this order promised next to no gain, so its structure is the one to which the parallel start relaxed. The list leaves out further states, from +1.3 up.", "The electrons with a U may settle in several states, and this is the lowest that a search found in this cell.", "The ground state's Fermi level lies about 0.2 eV below a gap of about 1.5 eV, with 1 hole between them for every 12 atoms. It is a half-metal, with its gap in the spin of the negative moments.", "The crystal comes out as a metal with its U, which suits insulators: a U favours moments, and an order of charges or orbitals that would open a gap can be missed."]}}